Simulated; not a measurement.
{"formula": "KTlO", "space_group": "C2/m", "property": "lattice thermal conductivity", "of": {"temperature_K": 300}, "method": {"name": "the phonons' Boltzmann equation with three-phonon, four-phonon and isotope scattering, and wave-like tunnelling between branches, on forces from r²SCAN+rVV10", "program": "The DFT code, phono3py 4.13 and FourPhonon 1.3, with our own scripts for the force constants", "known_error": "In our test of r²SCAN near 300 K on 7 crystals with such strongly damped phonons, it was typically a factor of 1.4 from the measured value, and mostly too low."}, "notes": ["The conductivity is a mean over directions, for the perfect lattice as it is at 0 K, whether or not that survives to this temperature.", "The force constants were fitted to the forces in 244 randomly displaced supercells, with Born charges found by perturbation theory with r²SCAN.", "The strongest bonds set the cubic forces' share, which says little of a loosely held atom.", "The carriers' medians are weighted by the heat that each mode carries, and that of the free path needn't be the product of the other two. These medians follow whichever modes still carry the heat, so more scattering can raise them.", "The carriers' speed along a direction is only its part that way, and the figures that name no direction are of the mean.", "Branches are counted from the lowest at each wavevector.", "The phonons' mesh has 2,090 wavevectors, and a listed mode's share of the heat is that of all its equivalent wavevectors together. The modes nearest Γ also stand for the longer waves that the mesh misses, so their shares, and those of the lowest frequencies, depend on the mesh.", "Tunnelling between branches is in the conductivity, and is left out of the shares of the heat and of the medians.", "Wavevectors q are in the reciprocal axes of the conventional cell.", "The vibrations are calculated without spin–orbit coupling, which can shift them with such heavy atoms.", "The remaining notes are on the crystal's structure and ground state.", "The gap in r²SCAN+rVV10 is typically 20 to 30% too narrow, by our tests."], "caution": "Some of these results are doubtful; see the notes after them.", "structure": {"cell": {"a": 12.804, "b": 3.588, "c": 6.196, "beta": 106.74}, "sites": [["K", "4i", 0.1286, 0, 0.3478], ["Tl", "4i", 0.3639, 0, 0.1524], ["O", "4i", 0.2502, 0, 0.7831]], "relaxed_in": "r²SCAN+rVV10", "starting_structure": "a measured one from the Crystallography Open Database"}, "values": {"conductivity_W_per_m_K": 2.4, "conductivity_by_axis_W_per_m_K": {"a": 1.5, "b": 3.6, "c": 2.1}, "principal_conductivities_W_per_m_K": [1.5, 2.1, 3.6], "isotopically_pure_conductivity_W_per_m_K": 2.4, "conductivity_in_100_nm_grains_W_per_m_K": 1.7, "conductivity_by_axis_within_one_100_nm_grain_W_per_m_K": {"a": 0.9, "b": 2.9, "c": 1.3}, "frequency_below_which_heat_is_carried_in_100_nm_grains_cm-1": {"50%": 39, "90%": 123}, "percent_of_heat_by_the_lowest_three_branches_in_100_nm_grains": 74, "lattice_thermal_diffusivity_mm2_per_s": 1.4, "isochoric_heat_capacity_MJ_per_m3_K": 1.7, "heat_carriers": {"median_free_path_nm": 29, "median_speed_km_per_s": 1.5, "median_lifetime_ps": 18, "percent_of_heat_capacity_that_carries_half_the_heat": 1.4}, "heat_carriers_along_the_best_direction": {"median_speed_km_per_s": 1.2, "median_lifetime_ps": 9.5, "percent_of_heat_capacity_that_carries_half_the_heat": 2.6}, "heat_carriers_along_the_worst_direction": {"median_speed_km_per_s": 1.1, "median_lifetime_ps": 39, "percent_of_heat_capacity_that_carries_half_the_heat": 0.26}, "frequency_below_which_heat_is_carried_cm-1": {"50%": 31, "90%": 103}, "percent_of_heat_by_frequency_cm-1": {"0 to 20": 29, "20 to 40": 36, "40 to 60": 17, "60 to 80": 5, "80 to 100": 2, "100 to 120": 3, "120 to 140": 3, "over 140": 5}, "percent_of_heat_by_branch": {"1": 26, "2": 28, "3": 27, "4": 3, "5": 4, "6": 1, "7 to 18": 10}, "modes_that_carry_the_most_heat": [{"branch": 3, "at": "q = (0, 1/19, 0)", "equivalent_wavevectors": 2, "frequency_cm-1": 15, "speed_km_per_s": 3.0, "lifetime_ps": 120, "percent_of_heat": 2.5}, {"branch": 3, "at": "q = (1/5, 0, −1/11)", "equivalent_wavevectors": 2, "frequency_cm-1": 16, "speed_km_per_s": 2.6, "lifetime_ps": 140, "percent_of_heat": 2.4}, {"branch": 3, "at": "q = (0, 0, 1/11)", "equivalent_wavevectors": 2, "frequency_cm-1": 15, "speed_km_per_s": 3.0, "lifetime_ps": 84, "percent_of_heat": 1.8}, {"branch": 3, "at": "q = (1/5, 0, 0)", "equivalent_wavevectors": 2, "frequency_cm-1": 14, "speed_km_per_s": 2.6, "lifetime_ps": 80, "percent_of_heat": 1.3}, {"branch": 3, "at": "q = (0, 1/19, 1/11)", "equivalent_wavevectors": 4, "frequency_cm-1": 21, "speed_km_per_s": 2.9, "lifetime_ps": 39, "percent_of_heat": 1.3}, {"branch": 1, "at": "q = (0, 0, 1/11)", "equivalent_wavevectors": 2, "frequency_cm-1": 7, "speed_km_per_s": 1.5, "lifetime_ps": 240, "percent_of_heat": 1.3}, {"branch": 2, "at": "q = (1/5, 0, −1/11)", "equivalent_wavevectors": 2, "frequency_cm-1": 11, "speed_km_per_s": 1.8, "lifetime_ps": 160, "percent_of_heat": 1.2}, {"branch": 3, "at": "q = (1/5, 1/19, 0)", "equivalent_wavevectors": 4, "frequency_cm-1": 19, "speed_km_per_s": 2.5, "lifetime_ps": 39, "percent_of_heat": 1.1}], "heat_capacity_weighted_anharmonic_linewidth_percent_of_frequency": 5.0, "cubic_forces_at_classical_thermal_displacements_percent_of_harmonic": 26, "four_phonon_percent_of_heat_carrying_phonons_scattering": 7, "tunnelling_percent_of_conductivity": 5}, "ground_state": {"method": "r²SCAN+rVV10", "program": "dft", "energy_above_hull_meV_per_atom": 0, "magnetic_order": "none"}, "notes_on_the_results": {"notes": ["The direction of the lowest principal value lies 2° from the normal to b and c.", "The conductivity would be 7% higher without four-phonon scattering, and 3% lower in the relaxation-time approximation.", "Our own correction for the longest sound waves, which phono3py's mesh samples poorly, gives 9% of the conductivity.", "The grains' walls are taken to scatter every phonon. The conductivity in grains includes 0.13 W/(m K) of tunnelling, which was calculated again with the walls' scattering added to the modes' widths. The values by axis within one grain include tunnelling.", "Tunnelling isn't calculated again for the mean values without four-phonon scattering and with one isotope of each element, but is held at 0.13 W/(m K).", "By the fitted force constants, the lowest optical mode at Γ is 55 cm⁻¹, with 94% of its kinetic energy on Tl; and the lowest mode of the waves that double the cell, at the zone-boundary point q = (1, 0, 0), is 25 cm⁻¹, moving the atoms mostly along b, with 84% of its kinetic energy on Tl and 10% on K. Under 40 cm⁻¹ the fit can be off by tens of cm⁻¹, and can hide a weak instability. A mode can be low because its atoms are heavy, so these shares needn't show which atom is held most loosely.", "At 300 K its phonons are strongly damped. Heat then also shifts their frequencies, which is left out, and can change the value by a third or more.", "A separate calculation of its harmonic spectrum, by frozen waves, found no imaginary mode at its own wavevectors."]}, "run_times": {"this_property": ["Drawing of randomly displaced supercells: 1 s on 4 vCPUs (Intel Xeon).", "r²SCAN+rVV10 single point, 140 runs: from 7 s (30 atoms, 12 k-points) to 18 s (30 atoms, 32 k-points) on 16 vCPUs (AMD EPYC), summing to 23 min.", "r²SCAN+rVV10 single point, 108 runs: from 10 s (18 atoms, 12 k-points) to 21 s (24 atoms, 12 k-points) on 4 vCPUs (AMD EPYC), summing to 26 min.", "r²SCAN DFPT permittivity and Born charges with their ground state (6 atoms, 135 k-points, further k-points of its own for the field's response): 10 s on 16 vCPUs (AMD EPYC).", "phono3py and FourPhonon, phonon Boltzmann transport with three-phonon scattering and randomly sampled four-phonon processes, after a fit of force constants to given forces (6 atoms, 2,090 three-phonon q-points): 5.0 min on 16 vCPUs (Intel Xeon).", "Together these used 9.2 vCPU-hours."]}}